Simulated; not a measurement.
{"formula": "Mo13Mn3", "space_group": "Amm2", "property": "relaxed structure and formation energy", "method": {"name": "r²SCAN", "program": "dft", "known_error": "On magnetic metals in our tests, it missed measured formation enthalpies by 0.08 eV per atom and volumes by 2% on average. Its competing phases and elements may have used any of our builds. Put on one zero, their energies agreed within 0.13 meV per atom in nine of ten, but about one magnetic run in fifty ended in another state."}, "notes": ["A learned potential took the relaxation's first steps, and DFT finished it. No distortion of lower symmetry was looked for, except any that an order of spins or orbitals brings, so the crystal may be unstable against one.", "The hull is built from a list of measured and predicted phases of these elements, in the same method. Most of those were relaxed by a learned potential and then loosely by DFT, which in a few left the potential's cell as it was.", "In our tests the cohesive energies of 22 transition metals missed by 0.4 eV per atom on average, and a compound carries its elements' errors in proportion.", "The states at the Fermi level are averaged over about 0.1 eV.", "A label such as Mo1 counts that element's sites, in the structure's order.", "The formation energy is relative to bcc Mo and antiferromagnetic δ-Mn (lower in r²SCAN than its usual form).", "Our list of phases has no other structure of this formula, so none was compared.", "r²SCAN can give a metal moments that are too large, or that the real one lacks, and can choose the wrong order."], "values": {"formation_energy_eV_per_atom": 0.072, "energy_above_hull_meV_per_atom": 72, "cohesive_energy_eV_per_atom": 5.11, "band_gap_eV": 0.0, "states_at_fermi_level_per_eV_per_atom": 0.68, "unenhanced_sommerfeld_coefficient_mJ_per_K2_per_mol_of_atoms": 1.6, "density_g_per_cm3": 9.58, "volume_Å3_per_atom": 15.3, "magnetic_order": "ferrimagnetic", "kind_of_order_is_decided_in_this_method": true, "net_moment_μB_per_formula_unit": 1.92, "dimensions_of_bonding": 3, "is_polar": true, "nearest_neighbours_Å": {"Mn–Mn": 2.68, "Mo–Mo": 2.68}, "neighbours": {"Mo1 and Mo6": "10 Mo (6 at 2.69 to 2.72 and 4 at 3.10 to 3.15 Å) and 4 Mn (2 at 2.71 to 2.74 and 2 at 3.12 to 3.15 Å)", "Mo2, Mo3 and Mo5": "12 Mo (6 at 2.68 to 2.71 and 6 at 3.10 to 3.15 Å) and 2 Mn at 2.70 to 2.72 Å", "Mo4": "13 Mo (7 at 2.68 to 2.71 and 6 at 3.11 to 3.15 Å) and 1 Mn at 2.74 Å", "Mo7": "11 Mo (7 at 2.69 to 2.72 and 4 at 3.11 to 3.16 Å) and 3 Mn (1 at 2.73, 1 at 3.11 and 1 at 3.13 Å)", "Mn1": "2 Mn at 2.68 Å and 12 Mo (6 at 2.73 to 2.74 and 6 at 3.12 to 3.15 Å)", "Mn2": "3 Mn (1 at 2.68, 1 at 3.12 and 1 at 3.17 Å) and 11 Mo (7 at 2.70 to 2.74 and 4 at 3.11 to 3.13 Å)"}, "lowest_mixture_of_other_formulas": [{"formula": "Mo", "share_of_atoms": 0.812}, {"formula": "Mn", "share_of_atoms": 0.188}], "energy_above_that_mixture_meV_per_atom": 72}, "structure": {"cell": {"a": 6.292, "b": 8.844, "c": 8.8}, "sites": [["Mo", "2a", 0, 0, 0], ["Mo", "2a", 0, 0, 0.4955], ["Mo", "2b", 0.5, 0, 0.4982], ["Mo", "4c", 0.2498, 0, 0.2489], ["Mo", "4d", 0, 0.2501, 0.2477], ["Mo", "4e", 0.5, 0.2468, 0.2476], ["Mo", "8f", 0.2491, 0.2485, 0.4989], ["Mn", "2b", 0.5, 0, -0.0059], ["Mn", "4c", 0.2477, 0, 0.7482]], "relaxed_in": "r²SCAN", "before_relaxation": {"source": "a guess, made by putting other elements into a known structure and scaling its cell", "space_group": "Amm2", "cell": {"a": 6.166, "b": 8.706, "c": 8.746}, "sites": [["Mo", "2a", 0, 0, 0], ["Mo", "2a", 0, 0, 0.4866], ["Mo", "2b", 0.5, 0, 0.4882], ["Mo", "4c", 0.2464, 0, 0.2474], ["Mo", "4d", 0, 0.2441, 0.2439], ["Mo", "4e", 0.5, 0.2443, 0.245], ["Mo", "8f", 0.2469, 0.2472, 0.4934], ["Mn", "2b", 0.5, 0, 0.0008], ["Mn", "4c", 0.247, 0, 0.7402]]}}, "run_times": {"relaxation_and_ground_state": ["The learned potential PET-OMat, first guess at the structure, which DFT may not use (16 atoms): 8 s on 4 vCPUs (Intel Xeon).", "r²SCAN single point (16 atoms, 36 k-points, spin-polarised): 56 s on 4 vCPUs (Intel Xeon).", "r²SCAN single point, 15 runs (spin-polarised): from 10 s (16 atoms, 128 k-points, light settings) to 77 s (32 atoms, 4×4×4 k-mesh, light settings) on 16 vCPUs, summing to 8.2 min.", "r²SCAN relaxation, 4 runs (16 atoms, spin-polarised): from 34 s (144 k-points, 6 steps) to 62 s (360 k-points, 4 steps) on 16 vCPUs, summing to 3.2 min.", "r²SCAN single point (16 atoms, 128 k-points, spin-polarised, light settings): 60 s on 16 vCPUs (Intel Xeon).", "r²SCAN single point with band energies (16 atoms, 360 k-points, bands at 154 k-points, spin-polarised): 49 s on 16 vCPUs (AMD EPYC).", "Together these used 3.6 vCPU-hours."]}}